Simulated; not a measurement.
{"formula": "NiIr3", "space_group": "I4/mmm", "property": "magnetic ordering temperature, exchange couplings and magnons", "method": {"name": "r²SCAN linear response, with a classical Monte Carlo", "program": "The DFT code and UppASD 6.0.2"}, "notes": ["The spins are turned slightly, with all the electrons free to relax, and the energy is mapped on E = −Σ J e·e over pairs of unit vectors, so a positive J favours parallel spins.", "The Curie–Weiss temperature is much rougher than an ordering temperature, and can have the wrong sign where couplings compete.", "A coupling's neighbours are the number of such pairs that an atom of its first site has, on average.", "An element's sites are numbered as they come in the structure.", "The values leave out spin–orbit coupling.", "The remaining notes are on the crystal's structure and ground state.", "r²SCAN can give a metal moments that are too large, or that the real one lacks, and can choose the wrong order."], "caution": "Some of these results are doubtful; see the notes after them.", "structure": {"cell": {"a": 3.769, "c": 7.561}, "sites": [["Ni", "2a", 0, 0, 0], ["Ir", "2b", 0, 0, 0.5], ["Ir", "4d", 0, 0.5, 0.25]], "relaxed_in": "r²SCAN", "starting_structure": "a calculated one from the Materials Project"}, "values": {"curie_temperature_K": 199, "mean_field_temperature_K": 237, "curie_weiss_temperature_K": 237, "model_keeps_the_order": true, "magnon_bandwidth_meV": 142, "mean_spins_with_what_they_induce_μB": {"Ni": 1.28}, "chief_couplings": [{"pair": "Ni–Ni", "distance_Å": 3.77, "neighbours": 4, "J_meV": 3.0}, {"pair": "Ni–Ni", "distance_Å": 4.63, "neighbours": 8, "J_meV": 4.72}, {"pair": "Ni–Ni", "distance_Å": 7.06, "neighbours": 16, "J_meV": 0.41}, {"pair": "Ni–Ni", "distance_Å": 7.54, "neighbours": 4, "J_meV": 0.42}, {"pair": "Ni–Ni", "distance_Å": 7.56, "neighbours": 2, "J_meV": -0.61}, {"pair": "Ni–Ni", "distance_Å": 8.43, "neighbours": 8, "J_meV": 0.43}, {"pair": "Ni–Ni", "distance_Å": 8.84, "neighbours": 8, "J_meV": 0.65}]}, "ground_state": {"method": "r²SCAN", "program": "dft", "energy_above_hull_meV_per_atom": 18, "magnetic_order": "ferromagnetic"}, "notes_on_the_results": {"notes": ["In this calculation it is a metal. The moments on Ir1 (0.21 μB) and Ir2 (0.17 μB) count as induced, and not as spins. Induced moments are by Hirshfeld's partitioning.", "All of one atom's couplings add up to: Ni +61.2 meV. The model fades them out between 12 and 24 Å, and each sum is of the faded ones, though the chief couplings are given whole.", "In the model this order is stable against every small turn, so no spiral, canting or other order lies lower. But the DFT code, with all the couplings that its k-mesh gives and none faded out, warned that the order is unstable. So it is doubtful that the order holds, though the model keeps it.", "The magnons are from linear spin-wave theory without anisotropy, and the stiffness D of ħω = Dq² is 297 meV Å², the geometric mean of three principal values that run from 220 to 530. That is an exchange stiffness A of 2.8 pJ/m. But the long waves depend too much on distant couplings for that to be given as a value. The higher magnons would be broadened by the electrons' spin flips.", "The response is on a k-mesh of 2,025 points, with a smearing of 0.1 eV.", "A metal's distant couplings converge slowly. In our test on 142 metals of up to 16 atoms, by the force theorem, a k-mesh 1.5 times as fine, with the couplings faded out by 36 Å, changed the mean-field temperature by a median 1%. It changed those stiffnesses and magnon speeds that we would give as values by a median 3%, and one in ten by over 14%, and it reversed the order's stability against small turns in 9 of the metals."]}, "run_times": {"this_property": ["r²SCAN single point (4 atoms, 245 k-points, spin-polarised, light settings): 5 s on 4 vCPUs (AMD EPYC).", "r²SCAN single point with exchange couplings (4 atoms, 2,025 k-points, spin-polarised): 12 min on 4 vCPUs (Intel Xeon).", "UppASD, classical Heisenberg Monte Carlo temperature scan with the model's ground state and spin waves (1 spin and 527 couplings per cell, supercells of some thousands of spins): 8.1 min on 2 vCPUs (AMD EPYC).", "Together these used 64 vCPU-minutes."]}}